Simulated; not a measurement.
{"formula": "CaMg2Au", "space_group": "Cmcm", "property": "phonon-limited electrical resistivity", "method": {"name": "Harmonic phonons and their coupling to the electrons by linear response in r²SCAN, without spin–orbit coupling, and then the Boltzmann equation, whose result our own script scales to the converged plasma energy", "program": "dft", "known_error": "In our tests it gave 0.35 to 1.6 times the measured resistivities of 37 compounds, and typically 0.85 times."}, "notes": ["Ca and Mg are ordered here on sites with like surroundings, over which a real sample may mix them at random. The resistivity is the ordered model's. Scattering by disorder is left out, and can far outweigh the phonons', so the disordered alloy's may be many times higher.", "The mesh of phonons stands for a supercell 14 Å wide. The electrons' smearing of 0.4 eV, with which the phonons were calculated, can hide a weak charge-density wave. For the sums over the Fermi surface, the phonons and their coupling were interpolated onto a much denser mesh.", "The resistivity that is given without an axis is the inverse of the conductivity's mean over directions, the mean free path is a mean too, and the plasma energy a root mean square.", "Spin–orbit coupling is left out, which may matter with Au.", "In our tests on 20 superconductors, λ in r²SCAN was typically 1.5 times the value inferred from experiment."], "caution": "Some of these results are doubtful; see the notes after them.", "structure": {"cell": {"a": 4.343, "b": 10.653, "c": 8.259}, "sites": [["Ca", "4c", 0, 0.0566, 0.25], ["Mg", "8f", 0, 0.345, 0.0571], ["Au", "4c", 0, 0.7687, 0.25]], "relaxed_in": "r²SCAN", "starting_structure": "a calculated one from the Materials Cloud three-dimensional crystals database, as copied in the data set Massive Atomic Diversity"}, "values": {"resistivity_300K_microohm_cm": 13, "resistivity_by_axis_300K_microohm_cm": {"a": 11, "b": 19, "c": 12}, "resistivity_rise_300K_percent_per_K": 0.36, "resistivity_77K_microohm_cm": 2.1, "resistivity_of_8nm_wire_along_best_of_three_axes_300K_microohm_cm": 23, "current_weighted_mean_free_path_300K_nm": 13, "drude_lifetime_300K_fs": 17, "electronic_thermal_conductivity_by_wiedemann_franz_300K_W_per_m_K": 57, "plasma_energy_eV": 4.7, "plasma_energy_by_axis_eV": {"a": 5.2, "b": 3.9, "c": 4.9}, "root_mean_square_fermi_speed_1e6_m_per_s": 0.66, "states_of_both_spins_at_fermi_level_per_eV_per_atom": 0.46, "electron_phonon_coupling_lambda": 0.25, "transport_electron_phonon_coupling": 0.25, "phonon_energy_below_which_half_of_the_transport_coupling_lies_meV": 16, "phonon_energy_below_which_half_of_the_resistivity_at_77K_lies_meV": 8.6}, "ground_state": {"method": "r²SCAN", "program": "dft", "energy_above_hull_meV_per_atom": 0, "magnetic_order": "none"}, "notes_on_the_results": {"notes": ["In μΩ cm, the resistivity is 1207 times the transport coupling, λ_tr, over the square of the plasma energy in eV, times 0.96 for how fully 300 K excites the phonons, and times 0.99 for the rest: the current favours the states that scatter least, and the bands change within kT of the Fermi level. The rise with temperature and the value at 77 K are by Ziman's formula, which at 77 K lay 10 to 80% above the full Boltzmann equation in our tests.", "The wire is a square one along a, the best of three directions at right angles, whose walls scatter every electron diffusely. Wires in other directions may differ: in our two tests on cubic metals, they gave up to 7% more in NiAl, and about twice as much in ReO₃.", "The mean free path isn't scaled to the converged plasma energy, and its convergence with the mesh for the Fermi surface wasn't checked. With an eighth of the points on the mesh for the Fermi surface, the resistivity comes out within 1%, and the wire's differs by under 1%. The full mesh's density of states is within 3% of the converged one. The phonons' own mesh wasn't refined. At q = (0, 0, 0.5), q = (0, 1, 0.5) and q = (0.5, 0.5, 0) in the reciprocal axes of the cell that is given, where a distortion would double the primitive cell, the phonons are merely interpolated, so an instability there could be missed."]}, "run_times": {"this_property": ["r²SCAN single point, 2 runs (8 atoms): 11 s (72 k-points) and 52 s (480 k-points) on 4 vCPUs (Intel Xeon).", "r²SCAN relaxation (8 atoms, 240 k-points, 5 steps): 12 s on 16 vCPUs (Intel Xeon).", "r²SCAN DFPT electron–phonon coupling with its ground state, Boltzmann resistivity and Eliashberg equations (8 atoms, 96 k-points, 12-point q-mesh, 2,592-point fine k- and q-mesh): 34 min on 60 vCPUs (Intel Xeon).", "Together these used 34 vCPU-hours."]}}